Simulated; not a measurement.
{"formula": "AgAsTeO6", "space_group": "P-31c", "property": "point defect", "of": {"defect": "Sb on Te's site"}, "method": {"name": "HSE06 supercell at one k-point, with the atoms held where r²SCAN left them after a search in PBEsol, and corrected for its size", "program": "VASP 6.6.1, with our DFT code for the band gap and the permittivities, and pydefect 0.10.1 for the correction"}, "notes": ["Charges from +1 to −1 were calculated, in a supercell of 72 atoms whose images lie 10.0 Å apart. There, at one mean-value k-point, away from Γ, VASP relaxed eight defect structures with PBEsol, and then, with r²SCAN, the best at each charge that the defect held. A relaxation stops, often at its first step in the second functional, once it is predicted to gain under 4 meV more in the first or 8 meV in the second, and that gain is counted. One that runs out of steps may have up to 50 meV left. The size correction (after Kumagai and Oba) uses a static permittivity of 6.1 to 10.9 by axis.", "The remaining notes are on the crystal's structure and ground state.", "r²SCAN puts Cu's and Ag's filled d levels too high, so such a compound's gap is typically 0.8 to 1.5 eV too narrow, and can close."], "caution": "Some of these results are doubtful; see the notes after them.", "structure": {"cell": {"a": 5.023, "c": 10.606}, "sites": [["Ag", "2b", 0, 0, 0], ["As", "2c", "1/3", "2/3", 0.25], ["Te", "2d", "2/3", "1/3", 0.25], ["O", "12i", 0.0135, 0.3848, 0.1504]], "relaxed_in": "r²SCAN", "starting_structure": "a calculated one from the Alexandria database"}, "values": {"stable_charges": null, "transition_levels": null}, "ground_state": {"method": "r²SCAN", "program": "our DFT code", "energy_above_hull_meV_per_atom": 0, "magnetic_order": "none"}, "notes_on_the_results": {"notes": ["VASP then ran HSE06 on two of the defect's structures and on the perfect cell, with the atoms held. Those are the states that were stable in r²SCAN or might become so, and the hybrid hasn't tested any other charge. The valence-band top is the perfect cell's highest level, moved by r²SCAN's step from its k-point to the true top, and the gap of 2.1 eV is HSE06's by our DFT code. These values leave out spin–orbit coupling, which narrows the ground state's gap by 0.05 eV.", "Its levels in HSE06 aren't settled, since not every run finished soundly.", "Counting from the valence-band top, the study from r²SCAN's energies, in the same gap, has (0/−1) not settled.", "These further numbers aren't settled. HSE06 has only a state at a charge of −1, and so no level."], "on_the_method": {"known_error": "Only two deep acceptors' levels were checked, which were 0.06 and 0.13 eV deeper than measured."}}, "run_times": {"this_property": ["Our DFT code, r²SCAN single point (18 atoms, 48 k-points): 11 s on 4 vCPUs (Intel Xeon).", "Our DFT code, HSE06 single point with band energies (18 atoms, 75 k-points, bands at 3 k-points): 97 s on 16 vCPUs (Intel Xeon).", "Our DFT code, r²SCAN single point with band energies (18 atoms, 108 k-points, bands at 4 k-points): 17 s on 4 vCPUs (Intel Xeon).", "Our DFT code, r²SCAN DFPT Γ-point phonons, permittivity and Born charges with their ground state (18 atoms, 108 k-points, further k-points of its own for the field's response): 1.8 min on 16 vCPUs (Intel Xeon).", "pydefect, finite-size charge corrections, 9 runs: 2 to 3 s each on 4 vCPUs (AMD EPYC), summing to 22 s.", "Its runs, timed or not, include those on the perfect crystal, and the semilocal search for the defect's structures."]}}